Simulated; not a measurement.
{"formula": "GaAl3As4", "space_group": "P-43m", "property": "point defect", "of": {"defect": "Mg on Ga's site"}, "method": {"name": "r²SCAN supercell at one k-point, searched from several starting structures in PBEsol, corrected for its size, and set against HSE06's band edges", "program": "VASP 6.6.1, with our DFT code for the band edges and the permittivity, and pydefect 0.10.1 for the correction", "known_error": "Twenty-four acceptors' levels were 0.26 eV from measured ones on average, and mostly too deep; formation energies were 0.5 eV off for Schottky and Frenkel pairs, nearly all in halides, and a like calculation of neutral oxygen vacancies was 0.8 eV off."}, "notes": ["Charges from +1 to −1 were calculated, in a supercell of 48 atoms whose images lie 9.8 Å apart. There, at one mean-value k-point, away from Γ, VASP relaxed six defect structures with PBEsol, and then, with r²SCAN, the best at each charge that the defect held. A relaxation stops, often at its first step in the second functional, once it is predicted to gain under 4 meV more in the first or 8 meV in the second, and that gain is counted. One that runs out of steps may have up to 50 meV left. The size correction (after Kumagai and Oba) uses a static permittivity of 11.0.", "Only the nearest neighbours are listed, so longer bonds may be left out.", "The remaining notes are on the crystal's structure and ground state.", "The gap in r²SCAN is typically 20 to 30% too narrow, by our tests."], "values": {"host_band_gap_eV": 1.9, "stable_charges": [0, -1], "transition_levels": [{"charges": "0/-1", "above_valence_band_eV": 0.07, "below_conduction_band_eV": 1.82, "kind": "shallow acceptor"}], "formation_energy_with_fermi_level_at_valence_band_top_eV": {"0": 1.23, "-1": 1.3}, "formation_energy_with_fermi_level_in_mid_gap_eV": 0.35, "growth_for_these_energies": {"favours_the_defect": "most", "chemical_potentials_from_elements_at_0_K_eV": {"Mg": -1.28, "Ga": -0.85}, "in_equilibrium_with": ["solid AlAs from the Materials Project", "solid Mg₃As₂ from the Materials Project", "solid MgAs₄ from the Materials Project"]}}, "structure": {"cell": {"a": 5.677}, "sites": [["Ga", "1a", 0, 0, 0], ["Al", "3c", 0, 0.5, 0.5], ["As", "4e", 0.2504, 0.2504, 0.2504]], "relaxed_in": "r²SCAN", "starting_structure": "an ordered model of a disordered alloy, made by putting other elements into a structure from the Materials Project or the Crystallography Open Database and relaxing it with the learned potential PET-OMat"}, "ground_state": {"method": "r²SCAN", "program": "our DFT code", "energy_above_hull_meV_per_atom": 3, "magnetic_order": "none"}, "notes_on_the_results": {"notes": ["Aligned by the mean electrostatic potential, HSE06's valence-band top lies 0.21 eV below r²SCAN's, and its conduction-band bottom 0.18 eV above r²SCAN's, whose gap is 1.51 eV with the supercell's settings. Unless it is said below, a deep level stays put while those edges move, so its depth changes by that edge's shift.", "The level (0/−1) is shallow: no deeper state of its hole was found by a search that began in PBEsol, and a hydrogen-like model with a calculated band mass of 0.67 free-electron masses binds it by roughly 0.075 eV.", "At a charge of −1, it has 4 As at 2.55 Å, where Ga had 4 As at 2.46 Å.", "These energies put the crystal 3 meV per atom above its competing phases of other formulas, which is within the functional's error, so it is taken as level with them, which narrows the chemical potentials' range or fixes them.", "With the Fermi level less than 0.60 eV below the conduction-band bottom its energy is below zero, so it would form until it had pushed the Fermi level back."]}, "run_times": {"this_property": ["Our DFT code, r²SCAN single point (8 atoms, 54 k-points): 6 s on 4 vCPUs (AMD EPYC).", "Our DFT code, HSE06 single point with band energies (8 atoms, 54 k-points, bands at 1 k-point): 14 s on 16 vCPUs (AMD EPYC).", "Our DFT code, r²SCAN single point with band energies (8 atoms, 5×5×5 k-mesh, bands at 4 k-points): 4 s on 4 vCPUs (AMD EPYC).", "Our DFT code, r²SCAN DFPT Γ-point phonons, permittivity and Born charges with their ground state (8 atoms, 5×5×5 k-mesh, 5×5×5 k-mesh for the density and further k-points of its own for the field's response): 24 s on 16 vCPUs (AMD EPYC).", "pydefect, finite-size charge corrections, 5 runs: 2 to 3 s each on 4 vCPUs (AMD EPYC), summing to 11 s.", "Its runs, timed or not, include those on the perfect crystal, and any on an element, but not those behind its hull of competing phases."]}}